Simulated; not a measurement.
{"formula": "MoFeRh2", "space_group": "I4/mmm", "property": "Bader charges", "method": {"name": "r²SCAN, with Bader's analysis of the density", "program": "our DFT code", "known_error": "In our tests on over 100 crystals, our DFT code's and VASP's mean charges of an element differed by 0.01 e in the median, and by about 0.3 e at most, in perchlorates, where our DFT code's match a calculation with all the electrons."}, "notes": ["A Bader charge is not an oxidation state: in a salt it's usually smaller, and in an alloy it also counts how the atoms share the space.", "Our own script averages the atoms' charges, and gives any maximum of the density on a bond between two like atoms of a non-metal or metalloid to those atoms.", "Electrons between the atoms, as in an electride, count as an atom's unless the density has a maximum there.", "The remaining notes are on the crystal's structure and ground state.", "r²SCAN puts the magnetic metals Cr, Fe and Co too low in energy beside many of their compounds, so one that has been made can seem unstable, most of all where that element is among its competing phases.", "r²SCAN can give a metal moments that are too large, or that the real one lacks, and can choose the wrong order."], "caution": "The crystal's structure or ground state is in some doubt; see the notes after the results.", "structure": {"cell": {"a": 3.846, "c": 7.454}, "sites": [["Mo", "2a", 0, 0, 0], ["Fe", "2b", 0, 0, 0.5], ["Rh", "4d", 0, 0.5, 0.25]], "relaxed_in": "r²SCAN", "starting_structure": "a calculated one from the Alexandria database"}, "values": {"mean_charges_e": {"Mo": 0.83, "Fe": 0.44, "Rh": -0.63}, "mean_basin_volumes_Å3": {"Mo": 13.3, "Fe": 10.7, "Rh": 15.6}}, "ground_state": {"method": "r²SCAN", "program": "our DFT code", "energy_above_hull_meV_per_atom": 62, "magnetic_order": "ferromagnetic", "kind_of_order_is_decided_in_this_method": false}, "notes_on_the_results": {"notes": ["The remaining notes are on the crystal's structure and ground state.", "The magnetic order is undecided, since the lowest states are too close to rank with confidence."]}, "run_times": {"this_property": ["Our DFT code, r²SCAN single point with Bader charges (4 atoms, 3,888 k-points, spin-polarised): 83 s on 4 vCPUs (AMD EPYC)."]}}